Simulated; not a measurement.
{"formula": "NbCoZn2", "space_group": "F-43m", "property": "magnetic ground state among collinear orders", "method": {"name": "r²SCAN", "program": "dft", "known_error": "On metals of V to Ni other than oxides and halides in our tests, it told rightly whether a magnet has a net moment or is an antiferromagnet in 82 of 96, made strong magnets' net moments 14% too large on average, and gave moments to 13 of 22 that have no magnetic order. Its competing phases and elements may have used any of our builds. Put on one zero, their energies agreed within 0.13 meV per atom in nine of ten, but about one magnetic run in fifty ended in another state."}, "notes": ["The moments are spins alone, and a site's is that within a sphere whose radius is about 0.4 of its atom's shortest bond.", "r²SCAN puts the magnetic metals Cr, Fe and Co too low in energy beside many of their compounds, so one that has been made can seem unstable, most of all where that element is among its competing phases.", "Plain r²SCAN's moments in the antiferromagnetic metals that we tested were about right where the measured ones are large, but 1 to 2 μB too high where those are about 2 μB or less. Plain r²SCAN also gives moments, small or large, to many metals that have no magnetic order."], "caution": "Some of these results are doubtful; see the notes after them.", "structure": {"cell": {"a": 6.021}, "sites": [["Nb", "4a", 0, 0, 0], ["Co", "4c", 0.25, 0.25, 0.25], ["Zn", "4b", 0.5, 0.5, 0.5], ["Zn", "4d", 0.75, 0.75, 0.75]], "relaxed_in": "r²SCAN", "starting_structure": "a calculated one from the Open Quantum Materials Database"}, "values": {"magnetic_order": "antiferromagnetic", "kind_of_order_is_decided_in_this_method": true, "net_moment_μB_per_formula_unit": 0.0, "site_moments_μB": {"Nb": [0.03, -0.03], "Co": [1.08, -1.08]}, "list_of_orders": [{"order": "the ground state's order (spins opposed in half of the Co–Co pairs at 4.24 Å and all at 6.00 Å)", "energy_meV_per_magnetic_atom": -45}, {"order": "spins opposed in 2/3 of the Co–Co pairs at 4.24 Å and 1/3 at 6.00 Å (0.8 μB on Co)", "energy_meV_per_magnetic_atom": -4.4}, {"order": "spins opposed in 2/3 of the Co–Co pairs at 4.24 Å and none at 6.00 Å (0.5 μB on Co)", "energy_meV_per_magnetic_atom": -1.8}, {"order": "no moments", "energy_meV_per_magnetic_atom": 0}]}, "ground_state": {"method": "r²SCAN", "program": "dft", "energy_above_hull_meV_per_atom": 130}, "notes_on_the_results": {"notes": ["By their coarse meshes of k-points, the list's energies can be several meV off.", "Spins are opposed in half of the Co–Co pairs at 4.26 Å and in all at 6.02 Å. The spins form alternating (111) layers, 3.5 Å apart. Only some starts reach its moments, and DFT often gives such a metal moments that the real one lacks, so this one's may not be real.", "This is the lowest state found from six collinear starts. The list's distances and energies, per Co, are from rougher runs with fewer k-points, on the structure relaxed from parallel spins. With the two compared states relaxed and with the full k-points, this state lies 49 meV per Co below the state without moments. The list leaves out further states, from +5.9 up.", "In its magnetic order, a distortion strains the crystal by up to 0.3%, which is averaged out in the structure that is given."]}}